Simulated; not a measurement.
{"formula": "V12RuGa3", "space_group": "Pmmm", "property": "magnetic ground state among collinear orders", "method": {"name": "r²SCAN", "program": "dft", "known_error": "On metals of V to Ni other than oxides and halides in our tests, it told rightly whether a magnet has a net moment or is an antiferromagnet in 82 of 96, made strong magnets' net moments 14% too large on average, and gave moments to 13 of 22 that have no magnetic order. Its competing phases and elements may have used any of our builds. Put on one zero, their energies agreed within 0.13 meV per atom in nine of ten, but about one magnetic run in fifty ended in another state."}, "notes": ["The moments are spins alone, and a site's is that within a sphere whose radius is about 0.4 of its atom's shortest bond.", "A label such as V1 counts that element's sites, in the structure's order.", "Plain r²SCAN's moments in the antiferromagnetic metals that we tested were about right where the measured ones are large, but 1 to 2 μB too high where those are about 2 μB or less. Plain r²SCAN also gives moments, small or large, to many metals that have no magnetic order."], "caution": "Some of these results are doubtful; see the notes after them.", "structure": {"cell": {"a": 4.736, "b": 4.762, "c": 9.508}, "sites": [["V", "2i", 0.2534, 0, 0], ["V", "2j", 0.2499, 0, 0.5], ["V", "2r", 0, 0.5, 0.119], ["V", "2r", 0, 0.5, 0.3696], ["V", "4v", 0.5, 0.2553, 0.2474], ["Ru", "1f", 0.5, 0.5, 0], ["Ga", "1h", 0.5, 0.5, 0.5], ["Ga", "2q", 0, 0, 0.2501]], "relaxed_in": "r²SCAN", "starting_structure": "a calculated one from the Alexandria database"}, "values": {"magnetic_order": "antiferromagnetic", "kind_of_order_is_decided_in_this_method": true, "net_moment_μB_per_formula_unit": 0.0, "site_moments_μB": {"V1": [0.21, -0.21], "V2": [0.58, -0.58]}, "list_of_orders": [{"order": "the ground state's order (spins opposed in all of the V1–V1 pairs at 2.33 Å)", "energy_meV_per_magnetic_atom": -1.8}, {"order": "no moments", "energy_meV_per_magnetic_atom": 0}]}, "ground_state": {"method": "r²SCAN", "program": "dft", "energy_above_hull_meV_per_atom": 32}, "notes_on_the_results": {"notes": ["By their coarse meshes of k-points, the list's energies can be several meV off.", "Spins are opposed in all of the V2–V2 pairs at 2.37 Å. The spins form alternating (100) layers, 2.4 Å apart. DFT often gives a metal weak moments that the real one lacks, so this one's may not be real.", "This is the lowest state found from 15 collinear starts. The list's distances and energies, per magnetic atom, are from rougher runs with fewer k-points, on the structure relaxed from parallel spins. With the two compared states relaxed and with the full k-points, this state lies 4.2 meV per magnetic atom below the state without moments. The atoms that count as magnetic here are 1/6 of the V."]}}